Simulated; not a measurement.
{"formula": "Y2OS", "space_group": "P4/nmm", "property": "Bader charges", "method": {"name": "r²SCAN, with Bader's analysis of the density", "program": "our DFT code", "known_error": "In our tests on over 100 crystals, our DFT code's and VASP's mean charges of an element differed by 0.01 e in the median, and by about 0.3 e at most, in perchlorates, where our DFT code's match a calculation with all the electrons."}, "notes": ["Sites are numbered by element in the order of the structure's list, and are given only where an element's atoms differ by 0.05 e or more.", "A Bader charge is not an oxidation state: in a salt it's usually smaller, and in an alloy it also counts how the atoms share the space.", "Our own script averages the atoms' charges, and gives any maximum of the density on a bond between two like atoms of a non-metal or metalloid to those atoms.", "Electrons between the atoms, as in an electride, count as an atom's unless the density has a maximum there."], "caution": "The crystal's structure or ground state is in some doubt; see the notes after the results.", "structure": {"origin_choice": 2, "cell": {"a": 3.896, "c": 10.857}, "sites": [["Y", "2c", 0.25, 0.25, 0.0992], ["Y", "2c", 0.25, 0.25, 0.6127], ["O", "2a", 0.75, 0.25, 0], ["S", "2c", 0.25, 0.25, 0.3626]], "relaxed_in": "r²SCAN", "starting_structure": "a calculated one from the Alexandria database"}, "values": {"mean_charges_e": {"Y": 1.7, "O": -1.49, "S": -1.92}, "charges_of_unlike_sites_e": {"Y1": 2.01, "Y2": 1.39}, "mean_basin_volumes_Å3": {"Y": 18.4, "O": 15.0, "S": 30.5}}, "ground_state": {"method": "r²SCAN", "program": "our DFT code", "energy_above_hull_meV_per_atom": 90, "magnetic_order": "none"}, "notes_on_the_results": {"notes": ["The remaining notes are on the crystal's structure and ground state.", "The ground state's bands, in r²SCAN, touch or overlap only slightly, and that functional can close a real gap."]}, "run_times": {"this_property": ["Our DFT code, r²SCAN single point with Bader charges (8 atoms, 588 k-points): 15 s on 4 vCPUs (AMD EPYC)."]}}